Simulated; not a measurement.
{"formula": "La2Ir3Al5", "space_group": "Ibam", "property": "Bader charges", "method": {"name": "r²SCAN, with Bader's analysis of the density", "program": "our DFT code", "known_error": "In our tests on over 100 crystals, our DFT code's and VASP's mean charges of an element differed by 0.01 e in the median, and by about 0.3 e at most, in perchlorates, where our DFT code's match a calculation with all the electrons."}, "notes": ["Sites are numbered by element in the order of the structure's list, and are given only where an element's atoms differ by 0.05 e or more.", "A Bader charge is not an oxidation state: in a salt it's usually smaller, and in an alloy it also counts how the atoms share the space.", "Our own script averages the atoms' charges, and gives any maximum of the density on a bond between two like atoms of a non-metal or metalloid to those atoms.", "Electrons between the atoms, as in an electride, count as an atom's unless the density has a maximum there.", "The values leave out spin–orbit coupling."], "values": {"mean_charges_e": {"La": 1.49, "Ir": -3.41, "Al": 1.45}, "charges_of_unlike_sites_e": {"Ir1": -3.6, "Ir2": -3.32, "Al1": 1.7, "Al2": 1.32, "Al3": 1.45}, "mean_basin_volumes_Å3": {"La": 21.0, "Ir": 34.0, "Al": 9.4}}, "structure": {"cell": {"a": 10.325, "b": 12.699, "c": 5.83}, "sites": [["La", "8j", 0.2257, 0.3603, 0], ["Ir", "4a", 0, 0, 0.25], ["Ir", "8j", 0.1021, 0.644, 0], ["Al", "4b", 0.5, 0, 0.25], ["Al", "8g", 0, 0.211, 0.25], ["Al", "8j", 0.163, 0.0891, 0]], "relaxed_in": "r²SCAN", "starting_structure": "a calculated one from the Alexandria database"}, "ground_state": {"method": "r²SCAN", "program": "our DFT code", "energy_above_hull_meV_per_atom": 32, "magnetic_order": "none"}, "run_times": {"this_property": ["Our DFT code, r²SCAN single point with Bader charges (20 atoms, 288 k-points): 28 s on 16 vCPUs (AMD EPYC)."]}}